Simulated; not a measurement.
{"formula": "Mn2CuAl", "space_group": "P4mm", "property": "Bader charges", "method": {"name": "r²SCAN, with Bader's analysis of the density", "program": "our DFT code", "known_error": "In our tests on over 100 crystals, our DFT code's and VASP's mean charges of an element differed by 0.01 e in the median, and by about 0.3 e at most, in perchlorates, where our DFT code's match a calculation with all the electrons."}, "notes": ["Sites are numbered by element in the order of the structure's list, and are given only where an element's atoms differ by 0.05 e or more.", "A Bader charge is not an oxidation state: in a salt it's usually smaller, and in an alloy it also counts how the atoms share the space.", "Our own script averages the atoms' charges, and gives any maximum of the density on a bond between two like atoms of a non-metal or metalloid to those atoms.", "Electrons between the atoms, as in an electride, count as an atom's unless the density has a maximum there.", "The remaining notes are on the crystal's structure and ground state.", "r²SCAN can give a metal moments that are too large, or that the real one lacks, and can choose the wrong order.", "r²SCAN's large moments on Mn made several metals' volumes over 5% too large in our tests."], "values": {"mean_charges_e": {"Mn": 0.04, "Cu": -0.97, "Al": 0.89}, "charges_of_unlike_sites_e": {"Mn1": -0.23, "Mn2": 0.32}, "mean_basin_volumes_Å3": {"Mn": 13.6, "Cu": 15.9, "Al": 10.7}}, "structure": {"cell": {"a": 2.991, "c": 6.017}, "sites": [["Mn", "1a", 0, 0, 0], ["Mn", "1b", 0.5, 0.5, 0.2436], ["Cu", "1a", 0, 0, 0.4899], ["Al", "1b", 0.5, 0.5, 0.7299]], "relaxed_in": "r²SCAN", "starting_structure": "a calculated one from the Alexandria database"}, "ground_state": {"method": "r²SCAN", "program": "our DFT code", "energy_above_hull_meV_per_atom": 67, "magnetic_order": "ferrimagnetic"}, "run_times": {"this_property": ["Our DFT code, r²SCAN single point with Bader charges (4 atoms, 3,872 k-points, spin-polarised): 3.0 min on 4 vCPUs (Intel Xeon)."]}}